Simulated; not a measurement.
{"formula": "Ti4CO5", "space_group": "C2/m", "property": "plasma frequency and Fermi velocity", "method": {"name": "r²SCAN+U (U = 1.4 eV on Ti)", "program": "The DFT code and BoltzTraP2 26.3.1", "known_error": "In our tests on 28 metals, its plasma frequencies missed the measured ones by 13% in the median and were mostly too high, most of all in the magnets Fe and FeSn, at 1.7 and 2.6 times the measured."}, "notes": ["BoltzTraP2 interpolated the bands from 11827 irreducible k-points. The sums over the Fermi surface are at 300 K, without spin–orbit coupling. The plasma frequency is Drude's, unscreened. All electrons are taken to have one mean free path λ, which isn't calculated. Correlations that make electrons heavier are left out."], "caution": "The crystal's structure or ground state is in some doubt; see the notes after the results.", "values": {"plasma_frequency_eV": 2.52, "rms_fermi_velocity_1e5_m_per_s": 2.97, "resistivity_times_mean_free_path_1e-16_ohm_m2": 27.7, "lowest_plasma_frequency_eV": 1.06, "highest_plasma_frequency_eV": 3.32, "resistivity_times_mean_free_path_along_best_axis_1e-16_ohm_m2": 16.3, "resistivity_times_mean_free_path_along_worst_axis_1e-16_ohm_m2": 77.3}, "structure": {"cell": {"a": 12.669, "b": 2.996, "c": 5.975, "beta": 105.33}, "sites": [["Ti", "4i", 0.17, 0, 0.119], ["Ti", "4i", 0.4956, 0, 0.2541], ["C", "2a", 0, 0, 0], ["O", "2c", 0, 0, 0.5], ["O", "4i", 0.3327, 0, 0.1271], ["O", "4i", 0.3377, 0, 0.6876]], "relaxed_in": "r²SCAN+U (U = 1.4 eV on Ti)", "starting_structure": "a calculated one from the Alexandria database"}, "ground_state": {"method": "r²SCAN+U", "program": "dft", "energy_above_hull_meV_per_atom": 53, "magnetic_order": "none"}, "notes_on_the_results": {"notes": ["The plasma frequency is 3.32 eV along b, 2.62 at 3° from c and 1.06 at 3° from the normal to the bc plane, with a root mean square of 2.52. On their own k-mesh, these sums have 0.30 states per eV and atom at the Fermi level.", "The resistivity times λ is 16.3 × 10⁻¹⁶ Ω m² along b, 29.4 at 7° from c and 77.3 at 7° from the normal to the bc plane, with a harmonic mean of 27.7.", "The remaining notes are on the crystal's structure and ground state.", "The crystal comes out as a metal with its U, which suits insulators: a U favours moments, and an order of charges or orbitals that would open a gap can be missed."]}, "run_times": {"this_property": ["r²SCAN+U single point with band energies, 14 runs (10 atoms, 972 k-points): from 13 s (bands at 205 k-points) to 35 s (bands at 2,366 k-points) on 16 vCPUs (AMD EPYC), summing to 5.4 min.", "BoltzTraP2, band interpolation and Boltzmann transport, 3 runs (10 atoms, 4 bands): from 3 s (205 irreducible k-points) to 9 s (1,453 irreducible k-points) on 4 vCPUs (Intel Xeon), summing to 16 s.", "BoltzTraP2, band interpolation and Boltzmann transport, 2 runs (10 atoms, 4 bands): 41 s (4,483 irreducible k-points) and 8.6 min (11,827 irreducible k-points) on 32 vCPUs (AMD EPYC).", "Together these used 6.4 vCPU-hours."]}}